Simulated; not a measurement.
{"formula": "RbOs2O8", "space_group": "P-1", "property": "relaxed structure and formation energy", "method": {"name": "r²SCAN+rVV10", "program": "dft", "known_error": "On layered crystals in our tests, it missed measured formation enthalpies by 0.08 eV per atom and volumes by 1.9% on average. Its competing phases and elements may have used any of our builds. Put on one zero, their energies agreed within 0.13 meV per atom in nine of ten, but about one magnetic run in fifty ended in another state."}, "notes": ["The values with spin–orbit coupling rest on a further run, with no atom moved and the spins started along c. All the others leave it out.", "The hull is built from a list of measured and predicted phases of these elements, in the same method. Most of those were relaxed by a learned potential and then loosely by DFT, which in a few left the potential's cell as it was.", "In our tests the cohesive energies of 22 transition metals missed by 0.4 eV per atom on average, and a compound carries its elements' errors in proportion.", "The states at the Fermi level are averaged over about 0.1 eV.", "A label such as O1 counts that element's sites, in the structure's order.", "The formation energy is relative to bcc Rb, hcp Os and O₂ molecules.", "Without a U, r²SCAN+rVV10 can turn an insulating oxide or halide with moments into a metal.", "r²SCAN+rVV10 can give a metal moments that are too large, or that the real one lacks, and can choose the wrong order."], "caution": "Some of these results are doubtful; see the notes after them.", "values": {"formation_energy_eV_per_atom": -1.23, "energy_above_hull_meV_per_atom": 4, "cohesive_energy_eV_per_atom": 4.94, "band_gap_eV": 0.0, "states_at_fermi_level_per_eV_per_atom": 0.37, "unenhanced_sommerfeld_coefficient_mJ_per_K2_per_mol_of_atoms": 0.86, "density_g_per_cm3": 5.53, "volume_Å3_per_atom": 16.22, "magnetic_order": "ferromagnetic", "kind_of_order_is_decided_in_this_method": false, "net_moment_μB_per_formula_unit": 1.0, "formation_energy_with_spin_orbit_eV_per_atom": -1.228, "band_gap_with_spin_orbit_eV": 0.0, "states_at_fermi_level_with_spin_orbit_per_eV_per_atom": 0.38, "dimensions_of_bonding": 3, "is_polar": false, "nearest_neighbours_Å": {"Os–O": 1.72, "Rb–O": 2.88}, "neighbours": {"Rb": "14 O at 2.88 to 3.58 Å", "Os": "4 O at 1.72 Å [OsO₄ tetrahedron, angles 106 to 115°]", "O1": "1 Os at 1.72 Å and 2 Rb at 3.07 and 3.53 Å", "O2": "1 Os at 1.72 Å and 1 Rb at 2.88 Å", "O3": "1 Os at 1.72 Å and 1 Rb at 2.96 Å", "O4": "1 Os at 1.72 Å and 2 Rb at 2.96 and 3.33 Å"}, "lowest_mixture_of_other_formulas": [{"formula": "OsO4", "space_group": "C2/c", "share_of_atoms": 0.5, "formation_energy_eV_per_atom": -1.022, "structure_is_from": "the Materials Project"}, {"formula": "Rb3Os2O9", "space_group": "R-3c", "share_of_atoms": 0.382, "formation_energy_eV_per_atom": -1.491, "structure_is_from": "Alexandria"}, {"formula": "RbOs3O9", "space_group": "P6/mmm", "share_of_atoms": 0.118, "formation_energy_eV_per_atom": -1.297, "structure_is_by_analogy": true}], "energy_above_that_mixture_meV_per_atom": 4}, "structure": {"cell": {"a": 4.86, "b": 5.706, "c": 7.291, "alpha": 111.34, "beta": 106.68, "gamma": 91.58}, "sites": [["Rb", "1a", 0, 0, 0], ["Os", "2i", 0.4318, 0.3346, 0.6909], ["O", "2i", 0.199, 0.666, 0.247], ["O", "2i", 0.2717, 0.2951, 0.4364], ["O", "2i", 0.2942, 0.073, 0.7175], ["O", "2i", 0.3751, 0.6234, 0.8516]], "relaxed_in": "r²SCAN+rVV10", "before_relaxation": {"source": "a guess, made by putting other elements into another crystal's structure, and relaxing or resizing it with learned potentials", "space_group": "P1", "cell": {"a": 5.925, "b": 6.74, "c": 6.762, "alpha": 60.26, "beta": 89.45, "gamma": 89.79}, "sites": [["Rb", "1a", 0, 0, 0], ["Os", "1a", 0.4148, 0.3301, 0.3361], ["Os", "1a", 0.5926, 0.6674, 0.6765], ["O", "1a", 0.3046, 0.6682, 0.6741], ["O", "1a", 0.3084, 0.602, 0.2009], ["O", "1a", 0.3207, 0.1839, 0.2059], ["O", "1a", 0.3294, 0.1911, 0.6155], ["O", "1a", 0.6827, 0.7966, 0.8248], ["O", "1a", 0.6868, 0.3909, 0.8071], ["O", "1a", 0.6929, 0.813, 0.4022], ["O", "1a", 0.7026, 0.3435, 0.3231]]}}, "notes_on_the_results": {"notes": ["DFT reaches this structure both by itself and after a learned potential has taken the relaxation's first steps. No distortion of lower symmetry was looked for, except any that an order of spins or orbitals brings, so the crystal may be unstable against one.", "The crystal's relaxation began in space group P1 with 11 atoms in the primitive cell, and ended within 0.03 Å of the higher symmetry of space group P-1.", "The crystal's strongest bonds, judged by their lengths, formed layers before its relaxation, and now form a three-dimensional network. A bond that joins them, Rb–O, has shortened from 4.31 to 3.07 Å.", "An estimate puts this formula's other structure higher. It rests on a stored DFT result in the DFT code's r²SCAN, shifted by a fit to the scale of the DFT code's r²SCAN+rVV10. Only the shift depends on a structure that a learned potential relaxed.", "The magnetic order is undecided, since the lowest states are too close to rank with confidence."]}, "run_times": {"relaxation_and_ground_state": ["The learned potential PET-MAD, first guess at the structure, which DFT may not use (11 atoms): 13 s on 4 vCPUs (AMD EPYC).", "r²SCAN+rVV10 single point (11 atoms, 48 k-points, spin-polarised): 19 s on 4 vCPUs (Intel Xeon).", "r²SCAN+rVV10 single point, 34 runs: from 7 s (11 atoms, 180 k-points, light settings) to 39 s (22 atoms, 100 k-points, spin-polarised, light settings) on 16 vCPUs, summing to 9.2 min.", "r²SCAN+rVV10 relaxation, 6 runs: from 16 s (11 atoms, 96 k-points, spin-polarised, 2 steps) to 2.3 min (22 atoms, 294 k-points, spin-polarised, 2 steps) on 16 vCPUs (Intel Xeon), summing to 7.3 min.", "r²SCAN+rVV10 single point with band energies, 2 runs (11 atoms, 588 k-points, spin-polarised): 31 s (bands at 52 k-points) and 44 s (bands at 679 k-points) on 16 vCPUs (Intel Xeon).", "r²SCAN+rVV10 single point with density of states (11 atoms, 120 k-points, 960-point k-mesh for the density of states, spin-polarised): 18 s on 16 vCPUs (Intel Xeon).", "r²SCAN+rVV10+SOC single point with density of states (11 atoms, 120 k-points, 960-point k-mesh for the density of states): 40 s on 16 vCPUs (Intel Xeon).", "Together these used 5.1 vCPU-hours."]}}